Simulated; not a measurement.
{"formula": "Ag2Zn8Al3", "space_group": "P2/m", "property": "optical response and colour of a metal", "method": {"name": "r²SCAN", "program": "dft", "known_error": "In our tests on 21 metals, its reflectance near 633 nm missed the measured one by 4 percentage points in the median, but by 19 to 28 in copper, TiN and AuAl₂, and in an earlier test by 38 in VN."}, "notes": ["The spectrum is that of independent particles, without local fields or spin–orbit coupling. The free electrons' damping isn't calculated, but taken as 0.1 eV. The transitions between bands are smeared by 0.1 eV, and their lifetimes, which would smooth peaks and dips, are left out.", "A reflectance is a flat surface's at normal incidence, and the colour is that of its mirror reflection in daylight. They and ε are means over polarisations. The film is free-standing and has that mean ε, and the sunlight is AM1.5G. The sphere is far smaller than the wavelength, and a value for a range is a mean over photon energy. The dip is the lowest clear local minimum from 390 to 750 nm, and its place is only rough.", "The lowest plasmon is taken as the first energy at which ε₁ rises through zero with an ε₂ under 2, or under 5 if that zero is sharp. The strongest peak of energy loss can lie far higher. Over 8 eV ε₁ often grazes zero, so the plasmon can be many eV wide, and another zero could have counted. Its energy hasn't been tested against measurement."], "caution": "The crystal's structure or ground state is in some doubt; see the notes after the results.", "values": {"unscreened_plasma_energy_of_free_electrons_eV": 6.48, "least_unscreened_plasma_energy_over_polarisations_eV": 5.21, "polarisation_of_plasmon_and_onset": "in the direction in which the crystal conducts best", "lowest_plasmon_eV": 12.14, "interband_onset_eV": null, "reflectance_percent": {"450 nm": 80, "550 nm": 76, "633 nm": 77, "650 nm": 77}, "permittivity_at_633_nm": {"ε1": -22, "ε2": 26}, "dip_in_reflectance": {"wavelength_nm": 580, "reflectance_percent": 76}, "interband_ε2": {"0.5 eV": 193, "0.75 eV": 127, "1 eV": 73, "1.25 eV": 42, "1.5 eV": 29, "2 eV": 25, "3 eV": 12, "5 eV": 2.0}, "plasmonic_quality_−ε1/ε2_at_633_nm": 0.83, "colour_CIELAB": {"L*": 90, "a*": 0, "b*": -3, "C*": 3}, "sunlight_absorbed_by_an_opaque_piece_percent": 20, "daylight_through_a_10_nm_film_percent": 13, "width_of_hyperbolic_range_eV": 0.0, "absorption_of_a_small_sphere_in_water_um2_per_um3": {"400 to 700 nm": 6.1, "700 to 1350 nm": 2.1}, "mean_interband_ε2_from_800_to_2500_nm": 85}, "structure": {"cell": {"a": 7.185, "b": 4.624, "c": 7.243, "beta": 120.51}, "sites": [["Ag", "2m", 0.1486, 0, 0.4253], ["Zn", "2m", 0.2932, 0, 0.8541], ["Zn", "2m", 0.4303, 0, 0.291], ["Zn", "2n", 0.108, 0.5, 0.231], ["Zn", "2n", 0.2122, 0.5, 0.6447], ["Al", "1a", 0, 0, 0], ["Al", "2n", 0.3515, 0.5, 0.0662]], "relaxed_in": "r²SCAN", "starting_structure": "a calculated one from the Alexandria database"}, "ground_state": {"method": "r²SCAN", "program": "dft", "energy_above_hull_meV_per_atom": 91, "magnetic_order": "none"}, "notes_on_the_results": {"notes": ["The free electrons' plasma energy is 6.48 eV (7.3 along b, 6.8 at 11° from a and 5.2 at 20° from c). The plasmon is given for light polarised in the direction in which the crystal conducts best. With the transitions between bands, the lowest plasmon lies at 12.14 eV, where that polarisation's ε₁ rises through zero and ε₂, with the free electrons' part, is 0.79.", "For light polarised in the direction in which the crystal conducts best, the ε₂ of the transitions between bands is already over 1 at 0.3 eV, the lowest energy that is looked at, so no onset is given. A clear window, in which it stays under 1 just above the plasmon, is looked for only where the plasmon lies under 5 eV.", "At 633 nm, by axis, ε is −35 + 21i at 6° from a, −31 + 22i along b and 1.1 + 36i nearly perpendicular to the ab plane. Depending on the polarisation, the reflectance runs from 62 to 85%, a contrast of 23 points.", "The absorption of a small sphere of it in water has no strong, clear peak between 0.5 and 5 eV, but rises to 95 μm² per μm³ by 5 eV. The sphere's plasmon needs ε₁ near −3.5 and a small ε₂.", "From 1.55 eV to 2.07 eV, ε₁ is negative for one polarisation and positive for another. But to count as hyperbolic it has to be larger in size than ε₂ in both, and no such range is 0.05 eV wide. Within that stretch it comes nearest at 1.72 eV, where ε is −44 + 27i at 7° from a and 3.2 + 32i nearly perpendicular to the ab plane.", "The remaining notes are on the crystal's structure and ground state.", "The crystal's relaxation moved far from the starting structure."]}, "run_times": {"this_property": ["r²SCAN single point with independent-particle optics (13 atoms, 288 k-points, 144-point k-mesh for the optics, 136 bands, k·p interpolation between the k-points): 38 s on 16 vCPUs (AMD EPYC)."]}}